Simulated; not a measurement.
{"formula": "YCuP2", "space_group": "P4/nmm", "property": "phonon-limited electrical resistivity", "method": {"name": "An attempt at harmonic phonons and their coupling to the electrons by linear response in r²SCAN, without spin–orbit coupling", "program": "dft", "known_error": "In our tests, several metals that have been made had an imaginary phonon in PBEsol, and of the 48 that didn't, three had one in r²SCAN."}, "notes": ["The remaining notes are on the crystal's structure and ground state.", "A real form can lie above another if it is made at high pressure or temperature. DFT can also misrank two forms, as r²SCAN puts rutile above anatase, and hcp Co above bcc."], "caution": "The crystal's structure or ground state is in some doubt; see the notes after the results.", "structure": {"origin_choice": 2, "cell": {"a": 3.716, "c": 9.772}, "sites": [["Y", "2c", 0.25, 0.25, 0.2688], ["Cu", "2a", 0.75, 0.25, 0], ["P", "2b", 0.75, 0.25, 0.5], ["P", "2c", 0.25, 0.25, 0.8478]], "relaxed_in": "r²SCAN", "starting_structure": "a measured one from the Crystallography Open Database"}, "values": {"resistivity_300K_microohm_cm": null}, "ground_state": {"method": "r²SCAN", "program": "dft", "energy_above_hull_meV_per_atom": 29, "magnetic_order": "none"}, "notes_on_the_results": {"notes": ["No value is given. In r²SCAN it has an imaginary harmonic phonon, of 23.8i meV at Γ. The crystal may distort, or be held by its atoms' own motion, or the functional may be wrong. Over the two modes of that frequency, P has 99% of the atoms' mean square displacement. That displacement is 100% in the plane of a and b. Of the mean square motion between P and its nearest neighbours (P and Cu), 50% is along the bonds and the rest across them.", "The remaining notes are on the crystal's structure and ground state.", "The crystal's relaxation began in space group Cmme with 8 atoms in the primitive cell, and ended within 0.03 Å of the higher symmetry of space group P4/nmm.", "Another structure of this formula, one built by analogy in space group Pnma, lies 18 meV per atom below the crystal."]}, "run_times": {"this_property": ["r²SCAN single point, 2 runs (8 atoms): 7 s (72 k-points) and 12 s (845 k-points) on 4 vCPUs (Intel Xeon).", "r²SCAN relaxation (8 atoms, 294 k-points, 4 steps): 8 s on 4 vCPUs (AMD EPYC).", "r²SCAN DFPT electron–phonon coupling with its ground state, Boltzmann resistivity and Eliashberg equations, stopped early after an imaginary phonon (8 atoms, 486 k-points, 18-point q-mesh): 97 s on 60 vCPUs (AMD EPYC).", "Together these used 99 vCPU-minutes."]}}